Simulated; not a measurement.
{"formula": "Cs3KAu6S5", "space_group": "P31m", "property": "Bader charges", "method": {"name": "r²SCAN+rVV10, with Bader's analysis of the density", "program": "our DFT code", "known_error": "In our tests on over 100 crystals, our DFT code's and VASP's mean charges of an element differed by 0.01 e in the median, and by about 0.3 e at most, in perchlorates, where our DFT code's match a calculation with all the electrons."}, "notes": ["Sites are numbered by element in the order of the structure's list, and are given only where an element's atoms differ by 0.05 e or more.", "A Bader charge is not an oxidation state: in a salt it's usually smaller, and in an alloy it also counts how the atoms share the space.", "Our own script averages the atoms' charges, and gives any maximum of the density on a bond between two like atoms of a non-metal or metalloid to those atoms.", "The values leave out spin–orbit coupling.", "The remaining notes are on the crystal's structure and ground state.", "The gap in r²SCAN+rVV10 is typically 20 to 30% too narrow, by our tests."], "caution": "The crystal's structure or ground state is in some doubt; see the notes after the results.", "structure": {"cell": {"a": 10.306, "c": 4.987}, "sites": [["Cs", "3c", 0.4029, 0, 0], ["K", "1a", 0, 0, 0.2819], ["Au", "6d", 0.1698, 0.7239, 0.5199], ["S", "2b", "1/3", "2/3", 0.3017], ["S", "3c", 0.7711, 0, 0.7374]], "relaxed_in": "r²SCAN+rVV10", "starting_structure": "a calculated one, made by putting other elements into a structure from the Materials Project or the Crystallography Open Database and relaxing it with the learned potential PET-OMat"}, "values": {"mean_charges_e": {"Cs": 0.81, "K": 0.85, "Au": -0.03, "S": -0.62}, "charges_of_unlike_sites_e": {"S1": -0.52, "S2": -0.7}, "mean_basin_volumes_Å3": {"Cs": 35.8, "K": 24.5, "Au": 30.4, "S": 28.9}}, "ground_state": {"method": "r²SCAN+rVV10", "program": "our DFT code", "energy_above_hull_meV_per_atom": 15, "magnetic_order": "none"}, "notes_on_the_results": {"notes": ["The remaining notes are on the crystal's structure and ground state.", "The crystal's relaxation moved far from the starting structure."]}, "run_times": {"this_property": ["Our DFT code, r²SCAN+rVV10 single point with Bader charges (15 atoms, 128 k-points): 29 s on 16 vCPUs (Intel Xeon)."]}}